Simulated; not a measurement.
{"formula": "CsCeCoSe3", "space_group": "Cmcm", "property": "orbital make-up of the electronic states", "method": {"name": "r²SCAN+rVV10, with Löwdin's projections of the states", "program": "our DFT code", "known_error": "In our tests on 61 crystals, our DFT code and VASP agreed within 0.05 eV on a centre and 1 point on a share nine times in ten, but another choice of orbitals often changes a share by 10 to 60% of itself, and typically moves a centre by 0.1 eV, or by 0.3 for an early metal's d and 0.7 for a metal's p."}, "notes": ["Our DFT code projects the states on free atoms' orbitals, made orthogonal by Löwdin's method, and our own script averages over energy, so counts and shares are approximate.", "A shell's centre is the mean energy of the middle 80% of its filled states, over all its element's atoms, and its marks are the means around their 10% and 90% points. Its count includes its share of the bonds, so a formally empty shell has one too.", "Energies are from the Fermi level, and states are counted down to −12 eV, or −17 for Cs 5p, Ce 5d and Se 4p. A shell may have gaps between its marks, so its centre is a mean and needn't be a level. Weight in a distant band can pull a mark far out, and the centre too.", "Densities of states are of both spins, and are converged to about 5%, except beside narrow peaks and in dips. Those at the Fermi level are averaged over about 0.1 eV, so beside a steep edge they take in its tail.", "The empty d shell of Cs isn't projected on, though those of Ca, Sr and Ba are. So the other atoms' figures take in part of that weight, and can read up to about a fifth higher than they would beside one of those three.", "The rest of the states lies in shells that aren't named, such as most elements' outer s, or in no orbital, as between the atoms. Most metals' empty p shells aren't projected on, so their neighbours' counts and shares take in part of that weight.", "The d shell of Ce is wide enough to take in part of the neighbours' states, so its weight in the filled states and at the Fermi level can be too high.", "These states are calculated without spin–orbit coupling, which would split Ce 4f, Cs 5p and Se 4p.", "The remaining notes are on the crystal's structure and ground state.", "r²SCAN leaves the 4f electron of trivalent Ce at the Fermi level, which can make an insulator a metal. A partly filled 4f shell has several states in r²SCAN, and a calculation can end in one that is up to 0.1 eV per atom above the lowest.", "Without a U, r²SCAN+rVV10 can turn an insulating sulfide or selenide with moments into a metal, as r²SCAN did GaV₄S₈ in our tests, though most such metals had no gap in HSE06 either.", "r²SCAN+rVV10 can give a metal moments that are too large, or that the real one lacks, and can choose the wrong order."], "caution": "The crystal's structure or ground state is in some doubt; see the notes after the results.", "structure": {"cell": {"a": 4.198, "b": 15.751, "c": 11.046}, "sites": [["Cs", "4c", 0, 0.2618, 0.25], ["Ce", "4a", 0, 0, 0], ["Co", "4c", 0, 0.5357, 0.25], ["Se", "4c", 0, 0.9458, 0.25], ["Se", "8f", 0, 0.3802, 0.5674]], "relaxed_in": "r²SCAN+rVV10", "starting_structure": "a calculated one from the Alexandria database"}, "values": {"filled_shells": {"Cs 5p": {"electrons_per_atom": 6.0, "centre_eV": -8.82, "lower_mark_eV": -9.1, "upper_mark_eV": -8.6}, "Ce 5d": {"electrons_per_atom": 2.0, "centre_eV": null, "lower_mark_eV": null, "upper_mark_eV": -1.6}, "Ce 4f": {"electrons_per_atom": 1.2, "centre_eV": -0.55, "lower_mark_eV": -2.2, "upper_mark_eV": -0.1}, "Co 3d": {"electrons_per_atom": 7.5, "centre_eV": -2.87, "lower_mark_eV": -4.5, "upper_mark_eV": -1.0}, "Se 4p": {"electrons_per_atom": 4.7, "centre_eV": -2.76, "lower_mark_eV": -4.4, "upper_mark_eV": -1.3}}, "states_at_the_fermi_level_per_eV_per_atom": 0.41, "mean_states_per_eV_per_atom_in_ranges_from_the_fermi_level": {"−1.5 to 0 eV": 0.56, "−0.3 to 0 eV": 0.51, "0 to 0.3 eV": 0.25, "0 to 1.5 eV": 1.17}, "shares_at_the_fermi_level_percent": {"Ce 4f": 86, "Co 3d": 9, "Ce 5d": 2, "Se 4p": 2, "the rest": 1}, "states_at_the_fermi_level_per_eV_per_atom_of_its_element": {"Ce 5d": 0.052, "Ce 4f": 2.12, "Co 3d": 0.22, "Se 4p": 0.015}}, "ground_state": {"method": "r²SCAN+rVV10", "program": "our DFT code", "energy_above_hull_meV_per_atom": 0, "magnetic_order": "antiferromagnetic", "kind_of_order_is_decided_in_this_method": false}, "notes_on_the_results": {"notes": ["Part of Ce 5d lies far down, among the s bands, which pull its lower mark down to −11.9 eV, and can pull its centre too, which comes out at −3.85 eV, so neither is given as a value.", "Within 1.5 eV of the Fermi level the density of states, per eV and atom and averaged over about 0.1 eV, is highest (3.66) at +1.40 eV. Within 1.5 eV of the Fermi level it is lowest (0.007) at −0.65 eV.", "The remaining notes are on the crystal's structure and ground state.", "The magnetic order is undecided, since the lowest states are too close to rank with confidence."]}, "run_times": {"this_property": ["Our DFT code, r²SCAN+rVV10 single point with density of states (24 atoms, 108 k-points, 480-point k-mesh for the density of states, spin-polarised): 12 min on 16 vCPUs (AMD EPYC)."]}}